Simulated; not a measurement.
{"formula": "HfGa2Al6", "space_group": "C2/m", "property": "plasma frequency and Fermi velocity", "method": {"name": "r²SCAN", "program": "The DFT code and BoltzTraP2 26.3.1", "known_error": "In our tests on 28 metals, its plasma frequencies missed the measured ones by 13% in the median and were mostly too high, most of all in the magnets Fe and FeSn, at 1.7 and 2.6 times the measured."}, "notes": ["BoltzTraP2 interpolated the bands from 2886 irreducible k-points. The sums over the Fermi surface are at 300 K, without spin–orbit coupling. The plasma frequency is Drude's, unscreened. All electrons are taken to have one mean free path λ, which isn't calculated. Correlations that make electrons heavier are left out."], "structure": {"cell": {"a": 9.711, "b": 3.872, "c": 8.514, "beta": 110.05}, "sites": [["Hf", "2a", 0, 0, 0], ["Ga", "4i", 0.3429, 0, 0.7615], ["Al", "4i", 0.0165, 0, 0.6678], ["Al", "4i", 0.3232, 0, 0.1084], ["Al", "4i", 0.3335, 0, 0.4398]], "relaxed_in": "r²SCAN", "starting_structure": "a calculated one from the Alexandria database"}, "values": {"plasma_frequency_eV": 5.75, "rms_fermi_velocity_1e5_m_per_s": 7.87, "resistivity_times_mean_free_path_1e-16_ohm_m2": 12.8, "lowest_plasma_frequency_eV": 4.8, "highest_plasma_frequency_eV": 6.61, "resistivity_times_mean_free_path_along_best_axis_1e-16_ohm_m2": 10.4, "resistivity_times_mean_free_path_along_worst_axis_1e-16_ohm_m2": 17.0}, "ground_state": {"method": "r²SCAN", "program": "dft", "energy_above_hull_meV_per_atom": 87, "magnetic_order": "none"}, "notes_on_the_results": {"notes": ["The plasma frequency is 6.61 eV along a, 5.69 along b and 4.80 normal to the ab plane, with a root mean square of 5.75. On their own k-mesh, these sums have 0.34 states per eV and atom at the Fermi level.", "The resistivity times λ is 10.4 × 10⁻¹⁶ Ω m² at 5° from a, 12.6 along b and 17.0 at 5° from the normal to the ab plane, with a harmonic mean of 12.8."]}, "run_times": {"this_property": ["r²SCAN single point with band energies, 8 runs (9 atoms, 288 k-points): from 7 s (bands at 134 k-points) to 19 s (bands at 1,443 k-points) on 16 vCPUs (AMD EPYC), summing to 99 s.", "BoltzTraP2, band interpolation and Boltzmann transport, 4 runs (9 atoms): from 14 s (6 bands, 134 irreducible k-points) to 64 s (7 bands, 2,886 irreducible k-points) on 4 vCPUs (AMD EPYC), summing to 1.8 min.", "Together these used 34 vCPU-minutes."]}}